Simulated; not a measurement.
{"formula": "Cs2CoPd3F12", "space_group": "P-1", "property": "orbital make-up of the electronic states", "method": {"name": "r²SCAN+U (U = 2.3 eV on Co), with Löwdin's projections of the states", "program": "our DFT code", "known_error": "In our tests on eleven compounds of Cr to Ni, VASP's U, which acts on other orbitals than our DFT code's, gave the d states 1 to 9 points more of the valence edge, in one made the lowest empty state another band's, and moved the d states' centre up by up to 0.4 eV and the anion's p down by up to 0.6 in the five where those were compared, while another choice of orbitals often changes a share by 10 to 60% of itself."}, "notes": ["Our DFT code projects the states on free atoms' orbitals, made orthogonal by Löwdin's method, and our own script averages over energy, so counts and shares are approximate.", "A shell's centre is the mean energy of the middle 80% of its filled states, over all its element's atoms, and its marks are the means around their 10% and 90% points. Its count includes its share of the bonds, so a formally empty shell has one too.", "What a shell has below the lowest energy that is counted, as in the 2s bands of N, O and F, is left out, so its count can be short.", "Energies are from the valence-band top, and states are counted down to −12 eV, or −17 for Cs 5p. A shell may have gaps between its marks, so its centre is a mean and needn't be a level. Weight in a distant band can pull a mark far out, and the centre too.", "The U lowers the filled states of the shell that it acts on and raises the empty ones, so these figures depend on its size.", "The shares of the highest filled and the lowest empty state are means over any states that are degenerate with them. Those within 0.3 eV can differ, since a flatter band nearby can outweigh that state.", "The rest of the states lies in shells that aren't named, such as most elements' outer s, or in no orbital, as between the atoms. Most metals' empty p shells aren't projected on, so their neighbours' counts and shares take in part of that weight.", "The empty d shell of Cs isn't projected on, so the other atoms' shares take in part of that weight.", "These states are calculated without spin–orbit coupling, which would split Cs 5p.", "The remaining notes are on the crystal's structure and ground state.", "The crystal's structure is within 0.1 Å of space group C2/m.", "r²SCAN+U can choose the wrong magnetic order, or give one to a crystal that really has none.", "With a U, an order of the d orbitals can distort a crystal far more than it really does."], "caution": "The crystal's structure or ground state is in some doubt; see the notes after the results.", "values": {"filled_shells": {"Cs 5p": {"electrons_per_atom": 6.0, "centre_eV": -7.06, "lower_mark_eV": -7.2, "upper_mark_eV": -6.3}, "Co 3d": {"electrons_per_atom": 7.1, "centre_eV": -2.7, "lower_mark_eV": -6.0, "upper_mark_eV": -0.5}, "Pd 4d": {"electrons_per_atom": 8.0, "centre_eV": -2.81, "lower_mark_eV": -6.3, "upper_mark_eV": -0.8}, "F 2p": {"electrons_per_atom": 5.6, "centre_eV": -4.33, "lower_mark_eV": -6.4, "upper_mark_eV": -2.2}}, "shares_within_0.3_eV_of_the_valence_band_top_percent": {"Pd 4d": 53, "F 2p": 38, "Co 3d": 4, "the rest": 5}, "shares_within_0.3_eV_of_the_conduction_band_bottom_percent": {"Pd 4d": 57, "F 2p": 35, "Co 3d": 3, "the rest": 5}, "shares_of_the_highest_filled_state_percent": {"Pd 4d": 50, "F 2p": 40, "Co 3d": 6, "the rest": 4}, "shares_of_the_lowest_empty_state_percent": {"Pd 4d": 58, "F 2p": 37, "the rest": 5}, "other_spins_edge_below_the_valence_band_top_eV": 0.01, "other_spins_edge_above_the_conduction_band_bottom_eV": 0.0, "top_and_bottom_have_opposite_spins": true}, "structure": {"cell": {"a": 7.335, "b": 7.494, "c": 7.534, "alpha": 63.75, "beta": 60.94, "gamma": 60.84}, "sites": [["Cs", "2i", 0.1074, 0.6267, 0.6264], ["Co", "1a", 0, 0, 0], ["Pd", "1d", 0.5, 0, 0], ["Pd", "1e", 0.5, 0.5, 0], ["Pd", "1f", 0.5, 0, 0.5], ["F", "2i", 0.1526, 0.0865, 0.0833], ["F", "2i", 0.1866, 0.6888, 0.0769], ["F", "2i", 0.1902, 0.0734, 0.6889], ["F", "2i", 0.4084, 0.9288, 0.338], ["F", "2i", 0.4116, 0.3248, 0.3245], ["F", "2i", 0.4123, 0.3395, 0.9242]], "relaxed_in": "r²SCAN+U (U = 2.3 eV on Co)", "starting_structure": "a calculated one from the Alexandria database"}, "ground_state": {"method": "r²SCAN+U", "program": "our DFT code", "energy_above_hull_meV_per_atom": 20, "magnetic_order": "ferrimagnetic"}, "notes_on_the_results": {"notes": ["The highest energy at which Cs 5p holds most of the states is −6.90 eV, with no empty range between that and the next filled states.", "The remaining notes are on the crystal's structure and ground state.", "The crystal's relaxation began in space group R-3m with 18 atoms in the primitive cell, and didn't keep that symmetry.", "The electrons with a U may settle in several states, and this is the lowest that a search found in this cell.", "The crystal has moments on Pd, which has no U, and in our tests on such compounds the gap in r²SCAN+U was typically a third of HSE06's."]}, "run_times": {"this_property": ["Our DFT code, r²SCAN+U single point with density of states (18 atoms, 5×5×5 k-mesh, 9×9×9 k-mesh for the density of states, spin-polarised): 5.3 min on 16 vCPUs (Intel Xeon)."]}}